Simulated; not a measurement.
{"formula": "Ga2O3", "space_group": "C2/m", "property": "the elastic constants, and the bulk, shear and Young's moduli", "method": {"name": "small strains, starting from the crystal as relaxed in r²SCAN", "program": "our DFT code", "run_in": "r²SCAN", "as_run": ["Our DFT code strained the relaxed crystal, in r²SCAN."], "in_general": "The cell is strained slightly along each independent direction, its atoms are relaxed, and the elastic constants are read from the stresses, in the ground state's own method and magnetic order. The moduli are Hill's means for a dense polycrystal at 0 K. They say how a perfect crystal gives at first, and nothing of when it yields or breaks. Our DFT code, VASP or ABINIT gives the forces and stresses, and our own scripts fit the constants to them. Outside our DFT code they also relax the atoms, and they correct VASP's stress for its cutoff."}, "notes": ["Our DFT code strained the relaxed crystal, in r²SCAN."], "structure": {"cell": {"a": 12.257, "b": 3.039, "c": 5.808, "beta": 103.8}, "sites": [["Ga", "4i", 0.0905, 0, 0.2948], ["Ga", "4i", 0.3413, 0, 0.1855], ["O", "4i", 0.1642, 0, 0.6091], ["O", "4i", 0.1733, 0, 0.0635], ["O", "4i", 0.4963, 0, 0.7562]], "relaxed_in": "r²SCAN", "starting_structure": "a measured one from the Crystallography Open Database"}, "values": {"bulk_modulus_in_GPa": 182, "shear_modulus_in_GPa": 80, "Young's_modulus_in_GPa": 208}, "notes_on_the_results": {"notes": ["Elastic constants in GPa (atoms relaxed under strains of about 1%, x along a and y in the plane of a and b): C₁₁ = 245, C₁₂ = 126, C₁₃ = 138, C₂₂ = 354, C₂₃ = 83.9, C₃₃ = 356, C₄₄ = 54.5, C₅₅ = 74.4, C₆₆ = 99.2, C₁₅ = −19.2, C₂₅ = 13.1, C₃₅ = 8.9, C₄₆ = 19.1.", "A polycrystal, by Hill's mean: bulk modulus 182 GPa, shear modulus 79.6 GPa, Young's modulus 208 GPa, Poisson's ratio 0.31."]}, "run_times": {"this_calculation": ["Our DFT code, r²SCAN relaxation in a fixed cell for the elastic constants, 9 runs (10 atoms, 200 k-points): from 9 s (2 steps) to 66 s (6 steps) on 16 vCPUs, summing to 3.6 min."]}}